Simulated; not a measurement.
{"formula": "YWO4", "space_group": "C2", "property": "relaxed structure and formation energy", "method": {"name": "r²SCAN+U (U = 3 eV on W)", "program": "dft", "known_error": "On oxides and halides with a U in our tests, it missed measured formation enthalpies by 0.03 eV per atom and volumes by 1% on average. Its competing phases and elements may have used any of our builds. Put on one zero, their energies agreed within 0.13 meV per atom in nine of ten, but about one magnetic run in fifty ended in another state."}, "notes": ["The values with spin–orbit coupling rest on a further run, with no atom moved and the spins started along c. All the others leave it out.", "The hull is built from a list of measured and predicted phases of these elements, in the same method. Most of those were relaxed by a learned potential and then loosely by DFT, which in a few left the potential's cell as it was.", "The energies of the metals with a U, and of O₂, F₂ and Cl₂, each have a shift that is fitted to measured formation enthalpies.", "A label such as Y1 counts that element's sites, in the structure's order.", "The formation energy is relative to hcp Y (ferromagnetic in r²SCAN, unlike the real metal; the moments lower that metal by about 40 meV per Y atom), W's fitted energy and O₂'s fitted energy.", "Its gap is called direct or indirect in the zone of the magnetic cell, which is twice as large as the crystal's primitive cell and folds its bands.", "The formation energy isn't corrected for spin–orbit coupling.", "The gap in r²SCAN+U may be too narrow, but a U on Mo or W can also open a gap in a crystal that is really a metal.", "The magnetic orders were compared without spin–orbit coupling, which is strong on W, and can change which is lowest.", "r²SCAN+U can choose the wrong magnetic order, or give one to a crystal that really has none."], "caution": "Some of these results are doubtful; see the notes after them.", "values": {"formation_energy_eV_per_atom": -2.941, "energy_above_hull_meV_per_atom": 46, "band_gap_eV": 0.85, "gap_is_direct": false, "least_direct_gap_eV": 0.89, "density_g_per_cm3": 7.63, "volume_Å3_per_atom": 12.22, "magnetic_order": "antiferromagnetic", "kind_of_order_is_decided_in_this_method": true, "net_moment_μB_per_formula_unit": 0.0, "band_gap_with_spin_orbit_eV": 0.8, "dimensions_of_bonding": 3, "is_polar": true, "nearest_neighbours_Å": {"W–O": 1.81, "Y–O": 2.25}, "neighbours": {"Y1 and Y2": "8 O at 2.25 to 2.47 Å", "W1": "6 O (2 at 1.95, 2 at 2.01 and 2 at 2.30 Å)", "W2": "6 O (2 at 1.81, 2 at 1.88 and 2 at 2.20 Å)", "O1 and O2": "1 W at 1.81 to 1.95 Å and 2 Y at 2.25 to 2.41 Å", "O3": "2 W at 1.88 and 2.30 Å and 2 Y at 2.41 and 2.47 Å", "O4": "2 W at 2.01 and 2.20 Å and 2 Y at 2.35 and 2.46 Å"}, "shortest_distances_of_other_pairs_Å": {"W–W": 3.3, "Y–W": 3.47, "Y–Y": 3.66}, "lowest_mixture_of_other_formulas": [{"formula": "Y2WO6", "space_group": "P2/c", "share_of_atoms": 0.75, "formation_energy_eV_per_atom": -3.321, "structure_is_from": "the Materials Project"}, {"formula": "WO2", "space_group": "P4_2/mnm", "share_of_atoms": 0.25, "formation_energy_eV_per_atom": -1.988, "structure_is_from": "the Materials Project"}], "energy_above_that_mixture_meV_per_atom": 46}, "structure": {"cell": {"a": 6.908, "b": 10.954, "c": 5.079, "beta": 130.28}, "sites": [["Y", "2a", 0, 0, 0], ["Y", "2b", 0, 0.2693, 0.5], ["W", "2a", 0, 0.5343, 0], ["W", "2b", 0, 0.7272, 0.5], ["O", "4c", 0.147, 0.8394, 0.417], ["O", "4c", 0.1556, 0.4195, 0.8922], ["O", "4c", 0.235, 0.6654, 0.9513], ["O", "4c", 0.2421, 0.6066, 0.4748]], "relaxed_in": "r²SCAN+U (U = 3 eV on W)", "before_relaxation": {"source": "a calculated one from the Alexandria database", "space_group": "C2", "cell": {"a": 6.984, "b": 11.104, "c": 5.146, "beta": 129.83}, "sites": [["Y", "2a", 0, 0, 0], ["Y", "2b", 0, 0.2746, 0.5], ["W", "2a", 0, 0.5381, 0], ["W", "2b", 0, 0.7257, 0.5], ["O", "4c", 0.1489, 0.8413, 0.42], ["O", "4c", 0.1595, 0.4208, 0.8937], ["O", "4c", 0.2341, 0.6673, 0.9602], ["O", "4c", 0.2411, 0.6086, 0.4834]]}}, "notes_on_the_results": {"notes": ["DFT reaches this structure both by itself and after a learned potential has taken the relaxation's first steps. No distortion of lower symmetry was looked for, except any that an order of spins or orbitals brings, so the crystal may be unstable against one.", "Through its 8 O, each Y shares edges with 4 Y and 4 W, and corners with 4 W. Through its 6 O, each W shares edges with 4 Y and 2 W, and corners with 4 Y.", "Another structure of this formula, one built by analogy in space group P2/c, lies 42 meV per atom below the crystal. That structure has a formation energy of −2.983 eV per atom and 12.2 Å³ per atom, and is listed with 12 atoms in its primitive cell. On its own mesh of k-points, that structure's gap is 1.6 eV in r²SCAN+U (a full calculation may find another magnetic order, and a gap that differs by about 1 eV).", "Occupations of the d shells' natural orbitals, out of 1 for each spin, with U = 3 eV on W: W1, majority 0.97, 0.95, 0.32, 0.31, 0.26 and minority 0.30, 0.28, 0.22, 0.18, 0.14; W2, 0.40, 0.38, 0.35 × 2, 0.30 in both spins.", "The electrons with a U may settle in several states, and this is the lowest that a search found in this cell."]}, "run_times": {"relaxation_and_ground_state": ["The learned potential PET-MAD, first guess at the structure, which DFT may not use (12 atoms): 12 s on 4 vCPUs (Intel Xeon).", "r²SCAN+U single point, 10 runs: from 11 s (12 atoms, 144 k-points, light settings) to 34 s (12 atoms, 144 k-points, spin-polarised, light settings) on 4 vCPUs (AMD EPYC), summing to 3.8 min.", "r²SCAN+U single point, 9 runs (spin-polarised): from 16 s (24 atoms, 72 k-points, light settings) to 45 s (24 atoms, 144 k-points) on 16 vCPUs (AMD EPYC), summing to 3.6 min.", "r²SCAN+U search for the lowest filling of the orbitals, 3 runs (spin-polarised, light settings): from 24 s (24 atoms, 12 k-points) to 42 s (12 atoms, 3×3×3 k-mesh) on 4 vCPUs (AMD EPYC), summing to 1.7 min.", "r²SCAN+U relaxation, 2 runs (12 atoms, spin-polarised, 10 steps): 18 s (60 k-points) and 34 s (144 k-points) on 16 vCPUs (AMD EPYC).", "r²SCAN+U single point with band energies, 3 runs (24 atoms, spin-polarised): from 19 s (48 k-points, bands at 10 k-points) to 80 s (144 k-points, bands at 132 k-points) on 16 vCPUs (AMD EPYC), summing to 2.4 min.", "r²SCAN+U+SOC single point with band energies (24 atoms, 48 k-points, bands at 10 k-points): 2.0 min on 16 vCPUs (AMD EPYC).", "Together these used 2.7 vCPU-hours."]}}